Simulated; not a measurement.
{"formula": "ZrIrSn", "space_group": "P-62c", "property": "vacancy", "of": {"defect": "Zr vacancy", "charge": 0}, "method": {"name": "r²SCAN supercell, relaxed in a fixed cell", "program": "dft", "known_error": "In 25 pure metals the vacancy's energy was 0.3 eV from the measured one on average and up to 1.1 eV off; no alloy or metallic compound was checked, and of magnetic compounds only two oxides, whose O vacancies were 0.3 and 0.9 eV too high."}, "notes": ["It is in a supercell of 54 atoms that repeats every 10.4 Å.", "In the compound the chemical potential of Zr is at most its element's, and wherever it is lower, the vacancy costs less by as much.", "The values leave out spin–orbit coupling."], "values": {"formation_energy_with_its_atom_put_in_its_element_eV": 3.59, "the_same_with_no_atom_moved_eV": 4.31, "element_as": "ω-Zr (space group P6/mmm, lower in r²SCAN than its usual form)", "change_of_net_moment_muB": 0.0}, "structure": {"cell": {"a": 7.343, "c": 7.405}, "sites": [["Zr", "6h", 0.0185, 0.4045, 0.25], ["Ir", "2b", 0, 0, 0.25], ["Ir", "4f", "1/3", "2/3", 0.5385], ["Sn", "6g", 0.7299, 0, 0]], "relaxed_in": "r²SCAN", "starting_structure": "a calculated one from the Materials Project"}, "ground_state": {"method": "r²SCAN", "program": "dft", "energy_above_hull_meV_per_atom": 0, "magnetic_order": "none"}, "notes_on_the_results": {"notes": ["Relaxing moves the nearest atoms: 5 Ir by 0.10 to 0.23 Å outwards; 6 Sn by 0.07 to 0.17 Å inwards.", "A learned potential (PET-OMat) gave DFT its first guess, and found no other low minimum by pushing the atoms around this vacancy.", "The remaining notes are on the crystal's structure and ground state.", "Spin–orbit coupling takes the ground state's density of states at the Fermi level from 0.42 to 0.33 per eV per atom."]}, "run_times": {"this_property": ["The learned potential PET-OMat, relaxations of a supercell with a vacancy (53 atoms, 1 defect position): 22 s on 16 vCPUs (Intel Xeon).", "r²SCAN relaxation in a fixed cell, 2 runs (3×3×3 k-mesh, 5 steps): 1.8 min (53 atoms) and 3.5 min (54 atoms) on 16 vCPUs (Intel Xeon).", "r²SCAN single point, 5 runs: from 43 s (53 atoms, 3×3×3 k-mesh) to 5.1 min (53 atoms, 175 k-points) on 16 vCPUs, summing to 13 min.", "r²SCAN single point (18 atoms, 81 k-points): 51 s on 4 vCPUs (Intel Xeon).", "Together these used 5.2 vCPU-hours.", "Its runs, timed or not, include those on the perfect crystal, but not any shared ones behind its element's energy."]}}